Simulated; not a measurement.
{"formula": "YSc2Au4Zn", "space_group": "R-3m", "property": "orbital make-up of the electronic states", "method": {"name": "r²SCAN, with Löwdin's projections of the states", "program": "our DFT code", "known_error": "In our tests on 61 crystals, our DFT code and VASP agreed within 0.05 eV on a centre and 1 point on a share nine times in ten, but another choice of orbitals often changes a share by 10 to 60% of itself, and typically moves a centre by 0.1 eV, or by 0.3 for an early metal's d and 0.7 for a metal's p."}, "notes": ["Our DFT code projects the states on free atoms' orbitals, made orthogonal by Löwdin's method, and our own script averages over energy, so counts and shares are approximate.", "A shell's centre is the mean energy of the middle 80% of its filled states, over all its element's atoms, and its marks are the means around their 10% and 90% points. Its count includes its share of the bonds, so a formally empty shell has one too.", "In our tests against measurement (in arXiv:1505.05245 and arXiv:2007.11150), r²SCAN put the d states of Zn and Cd 1.6 to 3.2 eV too high.", "Energies are from the Fermi level, and states are counted down to −12 eV, or −17 for Y 4d, Sc 3d and Zn 3d. A shell may have gaps between its marks, so its centre is a mean and needn't be a level. Weight in a distant band can pull a mark far out, and the centre too.", "Densities of states are of both spins, and are converged to about 5%, except beside narrow peaks and in dips. Those at the Fermi level are averaged over about 0.1 eV, so beside a steep edge they take in its tail.", "The rest of the states lies in shells that aren't named, such as most elements' outer s, or in no orbital, as between the atoms. Most metals' empty p shells aren't projected on, so their neighbours' counts and shares take in part of that weight.", "The d shells of Y and Sc are wide enough to take in part of the neighbours' states, so their weight in the filled states and at the Fermi level can be too high.", "These states are calculated without spin–orbit coupling, which would split Au 5d."], "values": {"filled_shells": {"Y 4d": {"electrons_per_atom": 2.2, "centre_eV": -2.62, "lower_mark_eV": -6.0, "upper_mark_eV": -0.4}, "Sc 3d": {"electrons_per_atom": 2.0, "centre_eV": -2.52, "lower_mark_eV": -6.1, "upper_mark_eV": -0.3}, "Au 5d": {"electrons_per_atom": 9.6, "centre_eV": -5.18, "lower_mark_eV": -6.2, "upper_mark_eV": -4.1}, "Zn 3d": {"electrons_per_atom": 10.0, "centre_eV": -7.52, "lower_mark_eV": -7.7, "upper_mark_eV": -6.6}}, "states_at_the_fermi_level_per_eV_per_atom": 0.39, "mean_states_per_eV_per_atom_in_ranges_from_the_fermi_level": {"−1.5 to 0 eV": 0.45, "−0.3 to 0 eV": 0.39, "0 to 0.3 eV": 0.49, "0 to 1.5 eV": 0.7}, "shares_at_the_fermi_level_percent": {"Sc 3d": 48, "Y 4d": 15, "Au 5d": 8, "the rest": 28}, "states_at_the_fermi_level_per_eV_per_atom_of_its_element": {"Y 4d": 0.48, "Sc 3d": 0.75, "Au 5d": 0.058, "Zn 3d": 0.005}}, "structure": {"cell": {"a": 4.681, "c": 24.827}, "sites": [["Y", "3a", 0, 0, 0], ["Sc", "6c", 0, 0, 0.2392], ["Au", "6c", 0, 0, 0.1228], ["Au", "6c", 0, 0, 0.3916], ["Zn", "3b", 0, 0, 0.5]], "relaxed_in": "r²SCAN", "starting_structure": "a calculated one from the Alexandria database"}, "ground_state": {"method": "r²SCAN", "program": "our DFT code", "energy_above_hull_meV_per_atom": 78, "magnetic_order": "none"}, "notes_on_the_results": {"notes": ["Within 1.5 eV of the Fermi level the density of states, per eV and atom and averaged over about 0.1 eV, is highest (1.06) at +1.25 eV. Within 1.5 eV of the Fermi level it is lowest (0.24) at the lower end of that range."]}, "run_times": {"this_property": ["Our DFT code, r²SCAN single point with density of states (8 atoms, 9×9×9 k-mesh, 16×16×16 k-mesh for the density of states): 27 s on 16 vCPUs (AMD EPYC)."]}}